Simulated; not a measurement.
{"formula": "BaVOF4", "space_group": "Fdd2", "property": "band gap", "method": {"name": "HSE06, without phonons or spin–orbit coupling", "program": "dft", "known_error": "In our tests on seven magnetic oxides of Ti or V, HSE06's gap was 0.9 to 2.2 eV wider than the measured one."}, "notes": ["The least direct gap is taken within one spin.", "Excitations within a partly filled d shell can absorb light far below this gap.", "Coordinates of k are in the reciprocal axes of the conventional cell.", "The remaining notes are on the crystal's structure and ground state.", "A real form can lie above another if it is made at high pressure or temperature. DFT can also misrank two forms, as r²SCAN puts rutile above anatase, and hcp Co above bcc.", "r²SCAN+U can choose the wrong magnetic order, or give one to a crystal that really has none.", "A U can give moments to a compound with one d electron that really has none, as it does the metal SrVO₃, and VO₂, whose ions really pair."], "caution": "The crystal's structure or ground state is in some doubt; see the notes after the results.", "values": {"band_gap_eV": 4.16, "gap_type": "indirect, but nearly direct", "valence_top_at": "zone-boundary point k = (0.5, 0.5, 0.5)", "conduction_bottom_at": "Γ", "least_direct_gap_eV": 4.18, "least_direct_gap_at": "zone-boundary point k = (0.5, 0.5, 0.5)", "sizes_of_the_largest_moments_within_atomic_spheres_μB": {"V": 0.72, "O": 0.1}}, "structure": {"cell": {"a": 7.868, "b": 27.656, "c": 7.359}, "sites": [["Ba", "16b", 0.0088, 0.1956, 0], ["V", "16b", -0.0021, 0.1729, 0.5045], ["O", "16b", 0.0898, 0.4536, 0.8193], ["F", "16b", 0.017, 0.1185, 0.6774], ["F", "16b", 0.0889, 0.2811, 0.8346], ["F", "16b", 0.0829, 0.1376, 0.3017], ["F", "16b", 0.086, 0.0493, 0.9205]], "relaxed_in": "r²SCAN+U (U = 1 eV on V)", "starting_structure": "a measured one from the Crystallography Open Database"}, "ground_state": {"method": "r²SCAN+U", "program": "dft", "energy_above_hull_meV_per_atom": 15, "band_gap_eV": 2.34, "magnetic_order": "ferromagnetic", "kind_of_order_is_decided_in_this_method": false}, "notes_on_the_results": {"notes": ["Both edges belong to the majority spin.", "The remaining notes are on the crystal's structure and ground state.", "The crystal lies 15 meV per atom above another structure of this formula, one built by analogy with a form of BaTiOF₄, in space group Pca2_1.", "The magnetic order is undecided, since the lowest states are too close to rank with confidence."]}, "run_times": {"this_property": ["HSE06 single point with band energies (28 atoms, 25 k-points, bands at 1 k-point, spin-polarised): 3.6 min on 16 vCPUs (AMD EPYC)."]}}